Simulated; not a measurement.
{"formula": "Mg3CdSe4", "space_group": "P-43m", "property": "quasiparticle band gap", "method": {"name": "G₀W₀ from r²SCAN, without phonons or spin–orbit coupling, but for the values that name the coupling", "program": "dft", "known_error": "In our tests on 44 semiconductors without heavy atoms, none an oxide, G₀W₀ from r²SCAN missed the measured band gap by 0.15 eV on average, and was more often too wide."}, "notes": ["For the gap with spin–orbit coupling, each band edge is moved as the coupling moves it in r²SCAN.", "Excitons absorb light below this gap: by some tens of meV in a covalent semiconductor, by up to several tenths of an eV in an oxide, and by 1 to 4 eV where molecular ions or separate groups, such as NO₂⁻ or VO₄³⁻, hold them.", "The DFT code gives the quasiparticle levels, and our own scripts extrapolate them in plane waves and k-points and interpolate them onto a denser mesh of k-points."], "values": {"band_gap_eV": 3.79, "gap_type": "direct", "valence_top_at": "Γ", "conduction_bottom_at": "Γ", "least_direct_gap_eV": 3.79, "numerical_error_eV": 0.06, "quasiparticle_weight_at_valence_top": 0.78, "quasiparticle_weight_at_conduction_bottom": 0.82, "gap_between_the_same_states_in_r²SCAN_eV": 2.66, "gap_between_the_same_states_with_bare_exchange_eV": 8.7, "band_gap_with_spin_orbit_eV": 3.67, "least_direct_gap_with_spin_orbit_eV": 3.67}, "structure": {"cell": {"a": 5.97}, "sites": [["Mg", "3c", 0, 0.5, 0.5], ["Cd", "1a", 0, 0, 0], ["Se", "4e", 0.2556, 0.2556, 0.2556]], "relaxed_in": "r²SCAN+rVV10", "starting_structure": "a calculated one, made by putting other elements into a structure from the Materials Project or the Crystallography Open Database and relaxing it with the learned potential PET-OMat"}, "ground_state": {"method": "r²SCAN+rVV10", "program": "dft", "energy_above_hull_meV_per_atom": 19, "band_gap_eV": 2.6, "magnetic_order": "none"}, "notes_on_the_results": {"notes": ["G₀W₀ starts from r²SCAN without rVV10, whose gap on this structure is 2.66 eV.", "On 32 k-points, with the screening and the empty bands cut off at 100 eV, G₀W₀'s gap is an unconverged 3.61 eV. Extrapolating the mesh, from 16 and 32 points, changes that by +0.04 eV. Extrapolating the basis, by runs with harder PAW files and cutoffs of up to 260 eV on a coarser mesh, and by a remainder that is fitted to higher cutoffs in small cells, changes it by +0.14 eV. The numerical error is about ±0.06 eV, mostly from the basis."]}, "run_times": {"this_property": ["G₀W₀@r²SCAN quasiparticle energies with their ground state, 6 runs (8 atoms): from 14 s (2 k-points, 540 bands, 100 eV screening cutoff) to 64 s (32 k-points, 540 bands, 100 eV screening cutoff) on 4 vCPUs, summing to 3.4 min.", "r²SCAN single point, 2 runs (8 atoms): 6 s (54 k-points) and 11 s (256 k-points) on 4 vCPUs (AMD EPYC).", "r²SCAN single point with band energies, 2 runs (8 atoms, 54 k-points): 6 s (bands at 2 k-points) and 9 s (bands at 19 k-points) on 4 vCPUs.", "r²SCAN+SOC single point with band energies (8 atoms, 54 k-points, with a search for the band edges over many further k-points): 31 s on 4 vCPUs (Intel Xeon Platinum 8488C).", "Together these used 18 vCPU-minutes."]}}